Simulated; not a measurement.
{"formula": "Ba3AlP3", "space_group": "Pnma", "property": "spin–orbit splittings at the band edges", "method": {"name": "r²SCAN with spin–orbit coupling", "program": "dft", "known_error": "In our tests on 11 semiconductors with no atom heavier than tellurium, r²SCAN's split-off energies were typically 5% under the measured ones (in Carrier and Wei, arXiv:cond-mat/0403409), while its gaps are usually too narrow, and its spin splittings have had only one test against measurement (Sakano et al., arXiv:1205.3005)."}, "notes": ["The bands, and so the gap, were made self-consistent with spin–orbit coupling, with no atom moved.", "The crystal has an inversion, which with time reversal keeps every level twofold, so no band's spins are split.", "Coordinates of k are in the reciprocal axes of the conventional cell."], "caution": "The crystal's structure or ground state is in some doubt; see the notes after the results.", "structure": {"cell": {"a": 13.628, "b": 4.409, "c": 13.87}, "sites": [["Ba", "4c", 0.0864, 0.25, 0.1055], ["Ba", "4c", 0.2756, 0.25, 0.3038], ["Ba", "4c", 0.3692, 0.25, 0.9977], ["Al", "4c", 0.0582, 0.25, 0.7069], ["P", "4c", 0.0296, 0.25, 0.3411], ["P", "4c", 0.0813, 0.25, 0.8773], ["P", "4c", 0.2199, 0.25, 0.6318]], "relaxed_in": "r²SCAN+rVV10", "starting_structure": "a guess, made by putting other elements into a known structure and scaling its cell"}, "values": {"r²SCAN_gap_without_the_coupling_eV": 0.79, "r²SCAN_gap_with_the_coupling_eV": 0.79, "valence_top_at": "near k = (0.17, 0.15, 0)", "conduction_bottom_at": "Γ", "valence_spin_splitting_meV": 0, "valence_spin_splitting_coefficient_α_eV_Å": 0, "conduction_spin_splitting_meV": 0, "conduction_spin_splitting_coefficient_α_eV_Å": 0}, "ground_state": {"method": "r²SCAN+rVV10", "program": "dft", "energy_above_hull_meV_per_atom": 39, "magnetic_order": "none"}, "notes_on_the_results": {"notes": ["Without the coupling, neither edge is a threefold level that lies clear of the other bands, so no split-off energy is given.", "The remaining notes are on the crystal's structure and ground state.", "The crystal's relaxation moved far from the starting structure.", "The crystal lies 39 meV per atom above another structure of this formula, a measured one (COD 1540504) in space group Cmce.", "At its size, the gap in r²SCAN+rVV10 is typically 20 to 40% too narrow, by our tests, and can be under half the real one."]}, "run_times": {"this_property": ["r²SCAN single point (28 atoms, 12 k-points): 31 s on 4 vCPUs (Intel Xeon).", "r²SCAN single point (28 atoms, 48 k-points): 15 s on 16 vCPUs (Intel Xeon).", "r²SCAN single point with band energies, 3 runs (28 atoms, 32 k-points): from 14 s (bands at 10 k-points) to 54 s (bands at 67 k-points) on 16 vCPUs (Intel Xeon), summing to 83 s.", "r²SCAN+SOC single point with band energies (28 atoms, 20 k-points, with a search for the band edges over many further k-points): 45 s on 16 vCPUs (Intel Xeon).", "Together these used 40 vCPU-minutes."]}}